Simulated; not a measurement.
{"formula": "MnSn(PO4)2", "space_group": "P2_1/m", "property": "band gap and magnetic moments under pressure", "method": {"name": "r²SCAN+U (U = 1.7 eV on Mn), from cells of slightly less and more volume with the shape and atoms relaxed, at 0 K", "program": "dft", "known_error": "In our tests of r²SCAN on nine mostly stiff crystals without moments, the gap's dE/d ln V was on average 1.0 eV from the measured one and its dE/dP 7 meV per GPa, though a soft crystal's error per GPa can be many times that, and those tests say nothing of a magnet's slopes."}, "notes": ["The slopes leave out spin–orbit coupling, which can change them.", "The remaining notes are on the crystal's structure and ground state.", "In our tests on oxides of divalent Mn or Ni, the gap in r²SCAN with a U was mostly too narrow, by up to 1.8 eV.", "r²SCAN+U can choose the wrong magnetic order, or give one to a crystal that really has none."], "caution": "Some of these results are doubtful; see the notes after them.", "values": {"gap_slope_with_pressure_meV_per_GPa": -23.2, "gap_slope_with_log_volume_eV": 1.01, "least_direct_gap_slope_with_log_volume_eV": 0.92, "log_moment_slope_with_log_volume": 0.01, "hydrostatic_bulk_modulus_GPa": 43.5}, "structure": {"cell": {"a": 4.952, "b": 5.975, "c": 10.026, "beta": 90.64}, "sites": [["Mn", "2e", 0.0724, 0.25, 0.2234], ["Sn", "2e", 0.435, 0.25, 0.7189], ["P", "2e", 0.6069, 0.25, 0.4129], ["P", "2e", 0.8677, 0.25, 0.9042], ["O", "2e", 0.1675, 0.25, 0.8667], ["O", "2e", 0.307, 0.25, 0.395], ["O", "2e", 0.6865, 0.25, 0.5621], ["O", "2e", 0.8407, 0.25, 0.0521], ["O", "4f", 0.2864, 0.5523, 0.1676], ["O", "4f", 0.253, 0.5459, 0.6569]], "relaxed_in": "r²SCAN+U (U = 1.7 eV on Mn)", "starting_structure": "a calculated one from the Materials Project"}, "ground_state": {"method": "r²SCAN+U", "program": "dft", "energy_above_hull_meV_per_atom": 32, "band_gap_eV": 2.03, "band_gap_with_spin_orbit_eV": 2.03, "magnetic_order": "antiferromagnetic"}, "notes_on_the_results": {"notes": ["With 2% less and more volume (steps of 0.02 in ln V), and the shape and atoms relaxed, in the same magnetic order, the pressure changes by +0.88 and −0.86 GPa, which is a bulk modulus of 43.5 GPa. Each 1% of volume changes a by 0.30%, b by 0.30% and c by 0.39%, and the angles too.", "The r²SCAN+U gap changes by −18 meV when squeezed and by +22 meV when stretched, so dE/d ln V is 1.01 eV and dE/dP is −23.2 meV per GPa.", "The least direct gap changes by −17 meV when squeezed and by +20 meV when stretched, so its dE/d ln V is 0.92 eV and its dE/dP is −21.1 meV per GPa.", "The integral of the spin density's size, which is 0.41 μB per atom, changes by −0.01% when squeezed and by +0.01% when stretched, so d ln m/d ln V is 0.01.", "A slope of under 1 eV in the volume is within the method's error, so even its sign is unsure."]}, "run_times": {"this_property": ["r²SCAN+U relaxation in a fixed cell, 11 runs (48 atoms, 75 k-points, spin-polarised): from 1.9 min (3 steps) to 4.2 min (7 steps) on 16 vCPUs (AMD EPYC), summing to 33 min.", "r²SCAN+U single point with band energies, 3 runs (48 atoms, 75 k-points, bands at 50 k-points, spin-polarised): 63 to 82 s each on 16 vCPUs (AMD EPYC), summing to 3.7 min.", "Together these used 9.8 vCPU-hours."]}}